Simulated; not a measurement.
{"formula": "CuSeO4", "space_group": "C2/c", "property": "lattice thermal conductivity", "of": {"temperature_K": 600}, "method": {"name": "the phonons' Boltzmann equation with three-phonon, four-phonon and isotope scattering but none by spins, and wave-like tunnelling between branches, on forces from r²SCAN", "program": "The DFT code, phono3py 4.13 and FourPhonon 1.3, with our own scripts for the force constants", "known_error": "In our test of r²SCAN near 300 K on 7 crystals with such strongly damped phonons, it was typically a factor of 1.4 from the measured value, and mostly too low. None of those was a metal or a magnet, or held hydrogen."}, "notes": ["The crystal is taken as perfectly ordered, and any mixing of its elements on one kind of site, as in a solid solution, would usually lower the conductivity, and greatly if their masses differ widely.", "The conductivity is a mean over directions, for the perfect lattice as it is at 0 K, whether or not that survives to this temperature.", "The force constants were fitted to the forces in 118 randomly displaced supercells, with Born charges found by perturbation theory with PBEsol+U, on the crystal as relaxed in that, with a U of 7 eV on Cu.", "The forces are those of the ferromagnetic state that was calculated, at 0 K. Heat that the spins carry is left out, and so is their scattering of phonons. That scattering would lower the lattice's part, above all where the spins are disordered. In our test at 300 K, MnF₂, MnO and MnTe, and NiO and Fe₂O₃ with a U, came out at 0.7 to 1.4 times their measured conductivities, but Cr₂O₃ at 3.4 times.", "The strongest bonds set the cubic forces' share, which says little of a loosely held atom.", "The carriers' medians are weighted by the heat that each mode carries, and that of the free path needn't be the product of the other two. These medians follow whichever modes still carry the heat, so more scattering can raise them.", "The carriers' speed along a direction is only its part that way, and the figures that name no direction are of the mean.", "Branches are counted from the lowest at each wavevector.", "The phonons' mesh has 630 wavevectors, and a listed mode's share of the heat is that of all its equivalent wavevectors together. The modes nearest Γ also stand for the longer waves that the mesh misses, so their shares, and those of the lowest frequencies, depend on the mesh. The four-phonon rates are sampled at random, so the lifetime and share of a mode that is scattered mostly that way can be far off.", "Tunnelling between branches is in the conductivity, and is left out of the shares of the heat and of the medians.", "An element's sites are numbered in the order in which the structure lists them.", "The heat capacity and the diffusivity too are the vibrations' alone.", "Wavevectors q are in the reciprocal axes of the conventional cell.", "The remaining notes are on the crystal's structure and ground state.", "r²SCAN binds monovalent Cu in oxides too weakly against divalent Cu and the metal, by about 0.1 eV for each Cu atom in our test against measurement. So it makes Cu₂O unstable against CuO and Cu, though the real one is stable.", "r²SCAN can choose the wrong magnetic order, or give one to a crystal that really has none."], "caution": "Some of these results are doubtful; see the notes after them.", "structure": {"cell": {"a": 7.896, "b": 5.691, "c": 7.679, "beta": 96.35}, "sites": [["Cu", "4c", 0.25, 0.25, 0], ["Se", "4e", 0, 0.0754, 0.25], ["O", "8f", 0.0242, 0.2397, 0.0768], ["O", "8f", 0.1766, 0.0816, 0.787]], "relaxed_in": "r²SCAN", "starting_structure": "a calculated one from the Alexandria database"}, "values": {"conductivity_W_per_m_K": 2.7, "conductivity_by_axis_W_per_m_K": {"a": 3.9, "b": 1.3, "c": 2.9}, "principal_conductivities_W_per_m_K": [1.3, 2.6, 4.0], "isotopically_pure_conductivity_W_per_m_K": 2.7, "conductivity_in_100_nm_grains_W_per_m_K": 2.2, "conductivity_by_axis_within_one_100_nm_grain_W_per_m_K": {"a": 3.2, "b": 1.1, "c": 2.5}, "frequency_below_which_heat_is_carried_in_100_nm_grains_cm-1": {"50%": 55, "90%": 228}, "percent_of_heat_by_the_lowest_three_branches_in_100_nm_grains": 62, "lattice_thermal_diffusivity_mm2_per_s": 1.0, "isochoric_heat_capacity_MJ_per_m3_K": 2.62, "heat_carriers": {"median_free_path_nm": 13, "median_speed_km_per_s": 2.6, "median_lifetime_ps": 4.5, "percent_of_heat_capacity_that_carries_half_the_heat": 1.1}, "heat_carriers_along_the_best_direction": {"median_speed_km_per_s": 2.4, "median_lifetime_ps": 5.2, "percent_of_heat_capacity_that_carries_half_the_heat": 0.56}, "heat_carriers_along_the_worst_direction": {"median_speed_km_per_s": 1.5, "median_lifetime_ps": 6.3, "percent_of_heat_capacity_that_carries_half_the_heat": 0.4}, "frequency_below_which_heat_is_carried_cm-1": {"50%": 49, "90%": 207}, "percent_of_heat_by_frequency_cm-1": {"0 to 50": 51, "50 to 100": 22, "100 to 150": 12, "150 to 200": 4, "200 to 250": 5, "250 to 300": 3, "over 300": 4}, "percent_of_heat_by_branch": {"1": 20, "2": 23, "3": 26, "4": 3, "5": 5, "6": 4, "7 to 36": 19}, "modes_that_carry_the_most_heat": [{"branch": 3, "at": "q = (0, 1/9, 1/7)", "equivalent_wavevectors": 4, "frequency_cm-1": 28, "speed_km_per_s": 4.3, "lifetime_ps": 16, "percent_of_heat": 3.0}, {"branch": 3, "at": "q = (0, 0, 1/7)", "equivalent_wavevectors": 2, "frequency_cm-1": 25, "speed_km_per_s": 4.8, "lifetime_ps": 24, "percent_of_heat": 3.0}, {"branch": 3, "at": "q = (1/5, 0, 0)", "equivalent_wavevectors": 2, "frequency_cm-1": 37, "speed_km_per_s": 4.4, "lifetime_ps": 16, "percent_of_heat": 2.5}, {"branch": 2, "at": "q = (1/5, 1/9, 0)", "equivalent_wavevectors": 4, "frequency_cm-1": 30, "speed_km_per_s": 3.5, "lifetime_ps": 14, "percent_of_heat": 2.0}, {"branch": 1, "at": "q = (1/5, 1/9, 0)", "equivalent_wavevectors": 4, "frequency_cm-1": 16, "speed_km_per_s": 2.7, "lifetime_ps": 20, "percent_of_heat": 1.8}, {"branch": 2, "at": "q = (0, 1/9, 1/7)", "equivalent_wavevectors": 4, "frequency_cm-1": 27, "speed_km_per_s": 3.3, "lifetime_ps": 16, "percent_of_heat": 1.7}, {"branch": 2, "at": "q = (0, 0, 1/7)", "equivalent_wavevectors": 2, "frequency_cm-1": 16, "speed_km_per_s": 2.8, "lifetime_ps": 37, "percent_of_heat": 1.6}, {"branch": 2, "at": "q = (1/5, 0, 0)", "equivalent_wavevectors": 2, "frequency_cm-1": 25, "speed_km_per_s": 3.0, "lifetime_ps": 21, "percent_of_heat": 1.5}], "heat_capacity_weighted_anharmonic_linewidth_percent_of_frequency": 5.9, "that_linewidth_without_four_phonon_scattering_percent": 3.7, "cubic_forces_at_classical_thermal_displacements_percent_of_harmonic": 23, "four_phonon_percent_of_heat_carrying_phonons_scattering": 26, "tunnelling_percent_of_conductivity": 18}, "ground_state": {"method": "r²SCAN", "program": "dft", "energy_above_hull_meV_per_atom": 7, "magnetic_order": "ferromagnetic"}, "notes_on_the_results": {"notes": ["The direction of the lowest principal value lies along b.", "The conductivity would be 34% higher without four-phonon scattering, and unchanged in the relaxation-time approximation.", "Our own correction for the longest sound waves, which phono3py's mesh samples poorly, gives 11% of the conductivity.", "The grains' walls are taken to scatter every phonon. The conductivity in grains includes 0.47 W/(m K) of tunnelling, which was calculated again with the walls' scattering added to the modes' widths. The values by axis within one grain include tunnelling.", "Tunnelling isn't calculated again for the mean values without four-phonon scattering and with one isotope of each element, but is held at 0.47 W/(m K).", "By the fitted force constants, the lowest optical mode at Γ is 103 cm⁻¹, moving the atoms mostly along b, with 54% of its kinetic energy on Se and 46% on O (30% on O2 and 16% on O1); and the lowest mode of the waves that double the cell, at the zone-boundary point q = (1, 0, 0), is 32 cm⁻¹, with 50% of its kinetic energy on O (39% on O2 and 11% on O1) and 47% on Cu. Under 40 cm⁻¹ the fit can be off by tens of cm⁻¹, and can hide a weak instability. A mode can be low because its atoms are heavy, so these shares needn't show which atom is held most loosely.", "At 600 K its phonons are strongly damped. Heat then also shifts their frequencies, which is left out, and can change the value by a third or more.", "A separate calculation of its harmonic spectrum, by frozen waves, found no imaginary mode at its own wavevectors.", "The remaining notes are on the crystal's structure and ground state.", "The crystal lies 7 meV per atom above another structure of this formula, one from the Materials Project in space group Pnma.", "Without a U, the gap in r²SCAN of a compound with moments on an open d shell can be several times too narrow."]}, "run_times": {"this_property": ["Drawing of randomly displaced supercells: 1 s on 4 vCPUs (Intel Xeon).", "r²SCAN single point, 122 runs (spin-polarised): from 5 s (36 atoms, 2×2×2 k-mesh) to 68 s (36 atoms, 36 k-points) on 16 vCPUs, summing to 36 min.", "PBEsol+U single point, 5 runs (12 atoms, spin-polarised): from 9 s (36 k-points, light settings) to 42 s (240 k-points) on 4 vCPUs (Intel Xeon), summing to 87 s.", "PBEsol+U search for the lowest filling of the orbitals, 2 runs (12 atoms, 18 k-points, spin-polarised, light settings): 10 to 47 s each on 4 vCPUs (Intel Xeon).", "PBEsol+U relaxation (12 atoms, 63 k-points, spin-polarised, 7 steps): 13 s on 16 vCPUs (Intel Xeon).", "PBEsol+U single point with band energies, 3 runs (12 atoms, 240 k-points, spin-polarised): from 6 s (bands at 26 k-points) to 27 s (bands at 121 k-points) on 16 vCPUs, summing to 46 s.", "PBEsol+U DFPT permittivity and Born charges with their ground state (12 atoms, 96 k-points, further k-points of its own for the field's response, spin-polarised): 34 s on 16 vCPUs (Intel Xeon).", "phono3py and FourPhonon, phonon Boltzmann transport with three-phonon scattering and randomly sampled four-phonon processes, after a fit of force constants to given forces (12 atoms, 630 three-phonon q-points): 4.2 min on 16 vCPUs (Intel Xeon).", "Together these used 11 vCPU-hours."]}}